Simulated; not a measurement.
{"formula": "Cs2Rb3KCl6", "space_group": "C2/m", "property": "refractive index and optical absorption", "method": {"name": "r²SCAN+rVV10 by independent particles, moved to HSE06's gap, without excitons, local fields, phonons or spin–orbit coupling", "program": "dft", "known_error": "In our tests on 54 crystals with direct gaps over 1.2 eV, it missed the refractive index measured below the gap by 3% on average, while Abbe numbers were about a quarter too high, and absorption near the edge was often only half the measured."}, "notes": ["The onsets rest on HSE06's gap, which is too narrow in such halides, and leave out excitons, which lower a real edge and so take back part of that error. In our tests on five, that gap lay from 1.5 eV under the measured edge of absorption to 0.3 above it.", "The remaining notes are on the crystal's structure and ground state.", "The gap of a halide in r²SCAN+rVV10 is typically 25 to 35% too narrow, by our tests."], "values": {"refractive_index_at_long_wavelengths": 1.56, "electronic_permittivity": 2.42, "refractive_index_at_589_nm": 1.57, "birefringence_at_long_wavelengths": 0.001, "birefringence_at_589_nm": 0.001, "abbe_number": 50, "onset_of_direct_absorption_at_1_per_μm_eV": 6.33, "onset_above_band_gap_eV": 0.02, "onset_of_direct_absorption_at_10_per_μm_eV": 7.04, "direct_absorption_at_589_nm_per_μm": 0, "efficiency_of_an_ideal_solar_cell_0.5_μm_thick_by_direct_absorption_percent": 0.0}, "structure": {"cell": {"a": 20.433, "b": 4.674, "c": 9.422, "beta": 103.32}, "sites": [["Cs", "4i", 0.3344, 0, 0.1663], ["Rb", "2a", 0, 0, 0], ["Rb", "4i", 0.3322, 0, 0.6613], ["K", "2c", 0, 0, 0.5], ["Cl", "4i", 0.1622, 0, 0.572], ["Cl", "4i", 0.1625, 0, 0.0965], ["Cl", "4i", 0.4957, 0, 0.7378]], "relaxed_in": "r²SCAN+rVV10", "starting_structure": "a calculated one from the Alexandria database"}, "ground_state": {"method": "r²SCAN+rVV10", "program": "dft", "energy_above_hull_meV_per_atom": 28, "magnetic_order": "none"}, "notes_on_the_results": {"notes": ["Every transition is moved up by 0.82 eV, which makes the least direct gap 6.30 eV, as in HSE06. That is also its band gap.", "The transition across r²SCAN+rVV10's least direct gap, at Γ, is allowed: its Kane energy 2|p|²/m is 5.97 eV, as a mean over polarisations. That is summed over the 3 transitions within about 0.03 eV of the lowest.", "The polarisations' onsets lie close together: their spread, from where one reaches 1 per μm to where all do, is 0.02 eV.", "Up to 13 eV, the mean ε₂, smoothed by 0.1 eV, has peaks of 2.9 at 9.0 eV, 3.1 at 10.7 eV and 2.9 at 11.7 eV."]}, "run_times": {"this_property": ["HSE06 single point with band energies (12 atoms, 15 k-points, bands at 5 k-points): 16 s on 16 vCPUs (Intel Xeon).", "r²SCAN+rVV10 single point with independent-particle optics (12 atoms, 36 k-points, 123 bands, k·p interpolation between the k-points): 72 s on 4 vCPUs (Intel Xeon).", "r²SCAN+rVV10 single point with independent-particle optics (12 atoms, 36 k-points, 1 k-point for the optics, 40 empty bands): 74 s on 4 vCPUs (Intel Xeon).", "Together these used 14 vCPU-minutes."]}}